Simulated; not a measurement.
{"formula": "Au4In2Si", "space_group": "P2_1/m", "property": "optical response and colour of a metal", "method": {"name": "r²SCAN", "program": "dft", "known_error": "In our tests on 21 metals, its reflectance near 633 nm missed the measured one by 4 percentage points in the median, but by 19 to 28 in copper, TiN and AuAl₂, and in an earlier test by 38 in VN."}, "notes": ["The spectrum is that of independent particles, without local fields or spin–orbit coupling. The free electrons' damping isn't calculated, but taken as 0.1 eV. The transitions between bands are smeared by 0.1 eV, and their lifetimes, which would smooth peaks and dips, are left out.", "A reflectance is a flat surface's at normal incidence, and the colour is that of its mirror reflection in daylight. They and ε are means over polarisations. The film is free-standing and has that mean ε, and the sunlight is AM1.5G. The sphere is far smaller than the wavelength, and a value for a range is a mean over photon energy.", "r²SCAN puts the filled d bands of Au too high, so any transitions from them begin too low, in a true metal by some tenths of an eV.", "The lowest plasmon is taken as the first energy at which ε₁ rises through zero with an ε₂ under 2, or under 5 if that zero is sharp. The strongest peak of energy loss can lie far higher. Over 8 eV ε₁ often grazes zero, so the plasmon can be many eV wide, and another zero could have counted. Its energy hasn't been tested against measurement."], "structure": {"cell": {"a": 5.53, "b": 6.636, "c": 8.221, "beta": 105.85}, "sites": [["Au", "2e", 0.1805, 0.25, 0.1463], ["Au", "2e", 0.7886, 0.25, 0.5753], ["Au", "4f", 0.2031, 0.0407, 0.8331], ["In", "2e", 0.2566, 0.25, 0.5023], ["In", "2e", 0.6882, 0.25, 0.8886], ["Si", "2e", 0.626, 0.25, 0.2699]], "relaxed_in": "r²SCAN", "starting_structure": "a calculated one from the Alexandria database"}, "values": {"unscreened_plasma_energy_of_free_electrons_eV": 4.86, "least_unscreened_plasma_energy_over_polarisations_eV": 4.75, "polarisation_of_plasmon_and_onset": "none, as they are those of the mean ε", "lowest_plasmon_eV": 11.23, "interband_onset_eV": null, "reflectance_percent": {"450 nm": 68, "550 nm": 71, "633 nm": 73, "650 nm": 73}, "permittivity_at_633_nm": {"ε1": -19, "ε2": 22}, "interband_ε2": {"0.5 eV": 115, "0.75 eV": 75, "1 eV": 56, "1.25 eV": 43, "1.5 eV": 37, "2 eV": 20, "3 eV": 9.3, "5 eV": 4.7}, "plasmonic_quality_−ε1/ε2_at_633_nm": 0.86, "colour_CIELAB": {"L*": 88, "a*": 0, "b*": 3, "C*": 3}, "sunlight_absorbed_by_an_opaque_piece_percent": 27, "daylight_through_a_10_nm_film_percent": 21, "width_of_hyperbolic_range_eV": 0.0, "absorption_of_a_small_sphere_in_water_um2_per_um3": {"400 to 700 nm": 14, "700 to 1350 nm": 3.1}, "mean_interband_ε2_from_800_to_2500_nm": 60}, "ground_state": {"method": "r²SCAN", "program": "dft", "energy_above_hull_meV_per_atom": 78, "magnetic_order": "none"}, "notes_on_the_results": {"notes": ["The free electrons' plasma energy is 4.86 eV (5.0 nearly perpendicular to the ab plane, 4.8 at 4° from a and 4.8 along b). With the transitions between bands, the lowest plasmon lies at 11.23 eV, where the mean ε₁ rises through zero and ε₂, with the free electrons' part, is 1.5.", "The mean ε₂ of the transitions between bands is already over 1 at 0.3 eV, the lowest energy that is looked at, so no onset is given. A clear window, in which it stays under 1 just above the plasmon, is looked for only where the plasmon lies under 5 eV.", "At 633 nm, by axis, ε is −27 + 20i at 35° from a, −22 + 23i at 51° from c and −6.5 + 21i along b. Depending on the polarisation, the reflectance runs from 61 to 81%, a contrast of 20 points.", "The absorption of a small sphere of it in water has no strong, clear peak between 0.5 and 5 eV, but rises to 111 μm² per μm³ by 5 eV. The sphere's plasmon needs ε₁ near −3.5 and a small ε₂."]}, "run_times": {"this_property": ["r²SCAN single point with independent-particle optics (14 atoms, 216 k-points, 108-point k-mesh for the optics, 191 bands, k·p interpolation between the k-points): 64 s on 16 vCPUs (Intel Xeon)."]}}